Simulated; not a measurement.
{"material": "amorphous SiO₂/largely crystalline HfO₂ with an oxide layer of Sr, at 10.9×10¹⁴ cations/cm²", "family": "thinner and thicker dipole layers between amorphous silica and largely crystalline hafnia", "design": {"dopant": "Sr", "codopant": null, "share": 50, "cations": 12}, "added_cations_1e14_per_cm2": {"Sr": 10.88}, "method": "Learned potentials made this structure. NEP89 quenched the two films, and PET-MAD relaxed them, and then, with every mass set to 25 u, melted the middle of the stack at 5000 K, held it at 3200 K for 4.5 ps, cooled it to 1400 K in 9 ps and then to 100 K, and relaxed it. r²SCAN at 500 eV (PAW, Γ point, dipole correction) then relaxed it for up to 12 steps, towards 0.12 eV/Å. Atoms tagged 0 stayed where the potentials put them, and those tagged 2 moved as one body. The undoped stacks' and crystalline oxides' values were calculated beforehand in the DFT code, with the same PAW files. A threshold shift is the vacuum step of a blank, which is the same stack with a layer of HfO₂, less this stack's. The blank's layer has as many cations as this one. What HSE06 adds to the blank is taken from a blank with eight. No cell was tested for whether bonds still join the silica to the hafnia.", "check_against_measurements": "At this dose the method failed its check. With La, Al and Y, mean shifts from the blank were 0.37 V off, where predicting no shift gives 0.29, though the three came out in the measured order. From the stack with no layer, which wasn't the check's zero, they were 0.20 V off. The measured values were interpolated or scaled from other doses, and the other elements and quantities are unchecked at this one. Measured with Sr alone, in other stacks: the most negative of five caps of unknown dose (Kirsch et al., Applied Physics Letters, 2008), whose shifts were 0.25 to 0.6 V in size (Sivasubramani et al., VLSI Symposium 2007).", "limits": "There is no silicon channel, gate metal or fixed charge, and the layer was put at the interface by hand. The potentials have no explicit long-range electrostatics. PET-MAD's energies favour large dipoles more than r²SCAN's do, so it probably exaggerates differences between layers. The slab's free faces can set its gap. The melt's height is fixed by an assumed volume for each oxide, which the added thickness mostly repeats.", "note": "This is one small glass. Its step scatters from glass to glass by 0.6 to 1.2 V, depending on the layer, so only the mean of many is a prediction. A state's shares are as the DFT code divides it among the atoms, and another division would give other shares.", "zero_of_the_shifts": "The blank only adds HfO₂ to HfO₂, which should shift nothing, yet its vacuum step lies 0.41 ± 0.05 V from that of the stack with no layer, for an unknown cause. So the zero of these shifts is unsure by about that much, and those from the blank were mostly more negative than the measured ones.", "threshold_shift_of_all_cells_V": {"mean": -1.608, "standard_error": 0.092, "cells": 128, "mean_from_the_stack_with_no_layer": -1.198}, "r2SCAN": {"vacuum_step_hafnia_less_silica_eV": -1.587, "slab_gap_eV": 3.071, "highest_filled_state_shares": {"O": 0.95, "Si": 0.04, "Hf": 0.0, "Sr": 0.01}, "lowest_empty_state_shares": {"O": 0.41, "Si": 0.0, "Hf": 0.59, "Sr": 0.0}, "threshold_shift_V": -0.296, "largest_force_left_eV_per_angstrom": 0.478, "dopants": {"Sr": {"effective_coordination_number": 5.22, "oxygen_bond_angstrom": 2.515, "share_of_its_oxygens_on_Si": 0.74, "share_of_its_oxygens_on_Hf": 0.34}}, "Si_O_Si_bridges": 37, "oxygens_on_one_Si": 22, "O_O_bonds": 0}, "structure_from_the_learned_potentials": {"cell_angstrom": [10.5, 10.5, 31.0], "elements": "O O O Si O O O Si Si Si O O O O Si O O O O O O O O O O Si Si O O O Si Si O Si O O Si O O O Si Si Si O Si O O Si O O O O O O O O Si O Si O O Si Si O Si O Si Si O Si O O O Hf O O Hf O O Hf O O O Hf O O Hf Hf Hf O O Hf Hf O O O Hf Hf O O O O O O O Hf O Hf Hf Hf O O O O O O O Hf O O Hf O O Hf O Hf O O O Hf Hf O Hf O O O O O O O O Hf Hf O Sr O Sr O O Sr O O Sr O O Sr Sr Sr O Sr O Sr Sr O Sr O Sr O", "tags": "100111011010110110000010100110101110001000001010011100100010110000110111221221111112122221112211212222122111121212221111221121111111212112222121111111111111111111111111", "positions_angstrom": [[0.043, 2.111, 13.602], [8.244, 7.063, 5.426], [1.873, 1.411, 7.245], [5.068, 1.762, 14.339], [3.501, 7.226, 15.298], [2.323, 6.109, 10.38], [1.326, 9.439, 7.514], [6.858, 7.303, 14.347], [10.334, 2.892, 9.781], [7.905, 9.722, 8.722], [9.398, 10.398, 12.703], [9.821, 8.393, 6.704], [7.139, 9.644, 10.104], [7.321, 1.976, 12.41], [4.308, 3.884, 6.635], [9.061, 6.02, 17.154], [5.772, 2.928, 10.433], [9.495, 9.501, 9.051], [7.973, 9.884, 5.511], [5.726, 4.216, 5.911], [7.394, 2.097, 5.778], [3.8, 10.243, 7.74], [0.871, 8.438, 11.724], [7.485, 3.846, 7.828], [7.448, 5.875, 9.628], [7.238, 3.66, 6.215], [0.405, 1.994, 6.995], [3.352, 9.223, 12.398], [6.737, 4.532, 12.385], [1.698, 5.361, 7.981], [4.234, 5.853, 14.804], [2.68, 9.256, 8.362], [3.595, 4.034, 10.79], [2.019, 9.534, 11.53], [6.222, 8.511, 15.266], [7.784, 0.582, 7.841], [1.443, 4.853, 6.451], [3.001, 4.612, 5.94], [6.14, 2.452, 15.301], [8.394, 4.509, 5.436], [8.338, 4.94, 8.686], [3.43, 1.327, 7.635], [1.965, 6.646, 8.92], [0.536, 7.417, 8.978], [10.456, 1.059, 12.39], [4.382, 4.26, 8.238], [9.324, 4.153, 9.771], [0.031, 8.687, 8.107], [7.431, 8.528, 7.683], [2.495, 9.664, 9.925], [4.811, 2.596, 12.901], [3.761, 5.554, 13.287], [0.649, 3.451, 6.358], [0.347, 5.81, 5.648], [9.989, 1.979, 11.052], [4.195, 2.248, 6.548], [9.213, 5.822, 5.963], [9.158, 5.789, 7.59], [6.212, 3.072, 12.078], [9.852, 1.128, 6.114], [6.813, 7.704, 12.792], [9.593, 6.196, 15.598], [8.248, 0.815, 6.287], [3.086, 7.684, 8.302], [8.273, 8.459, 6.268], [10.147, 2.132, 8.39], [2.046, 4.557, 10.883], [4.428, 3.305, 9.6], [3.798, 1.894, 9.107], [6.292, 8.606, 16.93], [1.456, 0.525, 11.962], [5.919, 6.004, 14.793], [9.266, 1.049, 23.298], [5.342, 9.885, 23.999], [4.704, 6.312, 21.508], [4.068, 2.743, 25.196], [5.541, 6.206, 23.686], [6.989, 9.987, 19.853], [9.616, 7.928, 22.932], [3.274, 4.855, 21.186], [0.881, 2.066, 21.763], [9.584, 6.075, 21.344], [7.478, 6.643, 20.015], [2.962, 7.768, 24.943], [7.22, 9.22, 22.424], [1.174, 4.419, 23.503], [5.435, 2.673, 23.656], [7.896, 1.006, 24.834], [0.504, 6.415, 23.486], [8.41, 7.113, 14.816], [7.665, 9.477, 17.104], [7.639, 0.57, 21.503], [2.722, 4.422, 24.806], [3.522, 9.723, 25.391], [8.983, 3.844, 22.971], [7.383, 6.65, 22.654], [0.103, 2.617, 23.763], [2.658, 1.058, 21.446], [6.141, 8.154, 24.488], [6.99, 5.993, 25.183], [3.928, 4.326, 23.16], [6.456, 4.391, 23.279], [8.623, 4.196, 19.722], [8.856, 9.527, 24.796], [1.267, 8.363, 24.033], [9.573, 5.959, 19.109], [7.982, 2.065, 17.586], [4.812, 10.145, 19.345], [7.877, 4.914, 21.524], [8.117, 7.627, 24.358], [3.66, 5.339, 19.279], [9.264, 2.676, 25.316], [2.73, 0.424, 19.533], [1.591, 2.752, 25.368], [1.692, 6.177, 25.247], [1.246, 0.76, 23.828], [1.535, 9.65, 21.691], [8.395, 8.001, 21.199], [4.261, 9.907, 21.371], [6.014, 4.308, 18.106], [10.353, 9.856, 23.235], [3.995, 7.796, 23.285], [9.506, 9.877, 21.286], [6.832, 2.923, 19.42], [6.279, 0.063, 25.574], [5.595, 6.103, 19.266], [6.523, 2.29, 21.414], [3.321, 2.864, 20.943], [2.036, 6.366, 21.897], [3.376, 7.994, 21.171], [8.386, 0.341, 18.393], [10.376, 0.233, 18.523], [8.028, 4.319, 24.681], [5.007, 9.557, 17.355], [6.559, 0.944, 23.269], [2.078, 8.078, 19.519], [8.525, 1.609, 20.041], [6.789, 2.758, 25.164], [9.42, 6.052, 24.694], [3.945, 0.946, 23.32], [4.147, 6.034, 25.205], [0.693, 9.426, 19.836], [2.821, 1.142, 24.967], [0.735, 5.043, 18.85], [8.911, 8.445, 11.481], [1.224, 4.65, 12.235], [0.15, 2.718, 19.527], [9.738, 8.026, 19.515], [5.438, 1.52, 18.915], [5.621, 6.205, 11.235], [0.556, 6.839, 15.524], [9.458, 4.758, 14.865], [4.207, 2.872, 17.3], [4.727, 8.046, 19.645], [3.666, 4.682, 15.8], [1.775, 6.946, 13.373], [7.941, 0.689, 14.515], [7.358, 4.288, 16.166], [5.602, 0.302, 13.866], [2.291, 6.449, 17.466], [3.634, 1.595, 15.095], [5.403, 0.1, 11.46], [9.152, 3.975, 12.613], [1.33, 3.506, 9.872], [3.895, 9.532, 14.921], [6.14, 4.529, 20.556], [2.299, 3.315, 13.98], [6.171, 7.135, 17.559]]}, "structure_after_r2SCAN": {"cell_angstrom": [10.5, 10.5, 31.0], "elements": "O O O Si O O O Si Si Si O O O O Si O O O O O O O O O O Si Si O O O Si Si O Si O O Si O O O Si Si Si O Si O O Si O O O O O O O O Si O Si O O Si Si O Si O Si Si O Si O O O Hf O O Hf O O Hf O O O Hf O O Hf Hf Hf O O Hf Hf O O O Hf Hf O O O O O O O Hf O Hf Hf Hf O O O O O O O Hf O O Hf O O Hf O Hf O O O Hf Hf O Hf O O O O O O O O Hf Hf O Sr O Sr O O Sr O O Sr O O Sr Sr Sr O Sr O Sr Sr O Sr O Sr O", "tags": "100111011010110110000010100110101110001000001010011100100010110000110111221221111112122221112211212222122111121212221111221121111111212112222121111111111111111111111111", "positions_angstrom": [[-0.185, 2.034, 13.605], [8.244, 7.063, 5.426], [1.873, 1.411, 7.245], [4.992, 1.966, 14.259], [3.852, 7.419, 15.115], [2.293, 6.089, 10.382], [1.326, 9.439, 7.514], [7.14, 7.269, 14.094], [10.354, 2.895, 9.768], [7.905, 9.722, 8.722], [9.323, 10.325, 12.574], [9.821, 8.393, 6.704], [7.139, 9.613, 10.093], [7.328, 1.93, 12.282], [4.308, 3.884, 6.635], [9.386, 6.067, 16.859], [5.852, 2.998, 10.336], [9.495, 9.501, 9.051], [7.973, 9.884, 5.511], [5.726, 4.216, 5.911], [7.394, 2.097, 5.778], [3.8, 10.243, 7.74], [0.924, 8.456, 11.643], [7.485, 3.846, 7.828], [7.505, 5.915, 9.615], [7.238, 3.66, 6.215], [0.405, 1.994, 6.995], [3.35, 9.319, 12.382], [6.888, 4.524, 12.319], [1.698, 5.361, 7.981], [4.488, 6.015, 14.567], [2.68, 9.256, 8.362], [3.66, 4.054, 10.755], [2.021, 9.607, 11.504], [6.694, 8.634, 14.895], [7.784, 0.582, 7.841], [1.443, 4.853, 6.451], [3.001, 4.612, 5.94], [6.104, 2.64, 15.201], [8.394, 4.509, 5.436], [8.338, 4.94, 8.686], [3.43, 1.327, 7.635], [1.965, 6.646, 8.92], [0.536, 7.417, 8.978], [10.355, 1.017, 12.344], [4.382, 4.26, 8.238], [9.351, 4.166, 9.757], [0.031, 8.687, 8.107], [7.431, 8.528, 7.683], [2.499, 9.726, 9.906], [4.859, 2.712, 12.78], [4.119, 5.887, 13.013], [0.649, 3.451, 6.358], [0.347, 5.81, 5.648], [9.969, 1.997, 11.032], [4.195, 2.248, 6.548], [9.213, 5.822, 5.963], [9.158, 5.789, 7.59], [6.279, 3.094, 11.985], [9.852, 1.128, 6.114], [7.002, 7.614, 12.544], [9.987, 6.23, 15.345], [8.248, 0.815, 6.287], [3.086, 7.684, 8.302], [8.273, 8.459, 6.268], [10.147, 2.132, 8.39], [2.12, 4.522, 10.911], [4.457, 3.298, 9.576], [3.798, 1.894, 9.107], [6.746, 8.75, 16.537], [1.39, 0.549, 11.98], [6.166, 6.065, 14.669], [9.922, 1.215, 22.917], [5.998, 10.051, 23.618], [5.342, 6.5, 21.116], [4.724, 2.909, 24.815], [6.197, 6.372, 23.305], [7.535, 10.213, 19.429], [10.275, 8.09, 22.534], [3.964, 5.005, 20.817], [1.412, 2.229, 21.408], [10.151, 6.15, 20.946], [8.056, 6.741, 19.647], [3.617, 7.934, 24.562], [7.858, 9.393, 21.976], [1.83, 4.585, 23.122], [6.091, 2.839, 23.275], [8.551, 1.172, 24.453], [1.16, 6.581, 23.105], [8.701, 6.856, 14.429], [8.138, 9.593, 16.694], [8.39, 0.746, 21.129], [3.377, 4.588, 24.425], [4.178, 9.889, 25.01], [9.651, 4.017, 22.62], [8.034, 6.787, 22.284], [0.759, 2.783, 23.382], [3.181, 1.228, 21.088], [6.797, 8.32, 24.107], [7.646, 6.159, 24.802], [4.584, 4.492, 22.78], [7.112, 4.557, 22.898], [9.174, 4.282, 19.34], [9.511, 9.693, 24.416], [1.923, 8.53, 23.652], [10.098, 6.047, 18.736], [8.409, 2.134, 17.082], [5.554, 10.289, 19.016], [8.419, 4.931, 21.15], [8.772, 7.794, 23.977], [4.231, 5.482, 18.882], [9.92, 2.842, 24.935], [2.906, 0.644, 19.214], [2.246, 2.918, 24.987], [2.348, 6.343, 24.866], [1.901, 0.926, 23.447], [2.121, 9.765, 21.354], [9.061, 8.08, 20.812], [4.771, 10.14, 20.909], [6.603, 4.474, 17.734], [11.009, 10.022, 22.854], [4.651, 7.962, 22.904], [10.133, 10.059, 20.878], [7.393, 3.066, 19.003], [6.935, 0.229, 25.193], [6.178, 6.274, 18.904], [7.57, 2.67, 21.138], [3.896, 3.014, 20.595], [2.687, 6.516, 21.509], [3.96, 8.166, 20.798], [8.963, 0.463, 17.909], [10.922, 0.31, 17.996], [8.684, 4.485, 24.3], [5.516, 9.741, 17.017], [7.214, 1.11, 22.888], [2.693, 8.274, 19.146], [9.122, 1.693, 19.516], [7.445, 2.924, 24.783], [10.076, 6.218, 24.313], [4.601, 1.112, 22.939], [4.802, 6.2, 24.824], [1.338, 9.656, 19.438], [3.477, 1.308, 24.586], [1.231, 5.094, 18.368], [9.002, 8.335, 11.344], [1.375, 4.612, 12.306], [0.753, 2.801, 19.148], [10.38, 8.119, 19.157], [5.867, 1.763, 18.71], [5.655, 6.2, 11.122], [0.852, 7.047, 15.307], [10.121, 4.729, 14.707], [4.547, 3.237, 17.16], [5.334, 8.217, 19.31], [3.787, 4.887, 15.528], [2.033, 7.015, 13.172], [7.898, 0.68, 14.401], [7.737, 4.298, 15.718], [5.494, 0.46, 13.875], [2.743, 6.635, 17.182], [3.561, 1.852, 15.034], [5.472, 0.097, 11.485], [9.234, 4.021, 12.457], [1.346, 3.497, 9.912], [3.826, 9.747, 14.908], [6.603, 4.631, 20.175], [1.74, 3.403, 14.386], [6.673, 7.305, 17.2]]}, "run_times": ["melt and quench of 2 cells with the learned potential PET-MAD, 64 runs (168 atoms): 3,206 to 5,577 s each on 4 vCPUs (AMD EPYC, Intel Xeon).", "r²SCAN relaxation, 128 runs (168 atoms): 98 to 1,326 s each on 16 vCPUs (AMD EPYC, Intel Xeon).", "HSE06 single point, 4 runs (168 atoms): 426 to 1,154 s each on 16 vCPUs (AMD EPYC, Intel Xeon)."]}